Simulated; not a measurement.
{"formula": "In2SnS4", "space_group": "Pnma", "property": "Mössbauer parameters", "of": {"nucleus": "119Sn"}, "method": {"name": "r²SCAN", "program": "dft", "known_error": "In our tests its isomer shifts missed 27 measured ones by 0.12 mm/s on average, and its splittings were typically a quarter off, and too large for tin(II)."}, "notes": ["The parameters are for atoms at rest. Velocities are for the γ ray of 23.87 keV. The splitting has the sign of eQVzz, for the excited level's tabulated quadrupole moment Q of −132 mb (Stone, IAEA, INDC(NDS)-0833, 2021).", "The isomer shift is against CaSnO₃ or SnO₂, from the density at the nucleus by a straight line that is fitted to the measured shifts of 27 sites. How well it ranks similar crystals hasn't been tested.", "Spin–orbit coupling is left out, which can move the gradients at and beside In and Sn. In our tests it moved some heavy elements' by next to nothing, and Bi's in Bi₂Se₃ by over half.", "Where the asymmetry is near 1, the signs and Vzz's axis say little."], "structure": {"cell": {"a": 12.535, "b": 3.943, "c": 13.19}, "sites": [["In", "4c", 0.0683, 0.25, 0.0996], ["In", "4c", 0.1119, 0.25, 0.6305], ["Sn", "4c", 0.2945, 0.25, 0.8648], ["S", "4c", 0.0882, 0.25, 0.444], ["S", "4c", 0.2738, 0.25, 0.1769], ["S", "4c", 0.3802, 0.25, 0.4801], ["S", "4c", 0.4663, 0.25, 0.736]], "relaxed_in": "r²SCAN", "starting_structure": "a guess, made by putting other elements into another crystal's structure, and relaxing or resizing it with learned potentials"}, "values": {"sites": {"Sn": {"isomer_shift_mm_per_s": 3.66, "quadrupole_splitting_mm_per_s": 1.07, "Vzz_1e21_V_per_m2": -11.7, "asymmetry": 0.83, "Vzz_axis": "at 51° to its shortest bond (to S)"}}}, "ground_state": {"method": "r²SCAN", "program": "dft", "energy_above_hull_meV_per_atom": 22, "magnetic_order": "none"}, "notes_on_the_results": {"notes": ["By Löwdin's projections, Sn's valence shell holds 1.85 s and 1.62 p electrons, of which the p orbital along the axis of Vzz holds 0.63 electrons, and the two across it 0.50 each on average. These counts move charge from anions to cations, so they compare only between sites with like neighbours, and to about 0.03 electron. In our tests an imbalance of under 0.2 electron followed the gradient poorly. In a few test crystals an s electron was worth about +3.6 mm/s of shift, and a p electron −0.4.", "The remaining notes are on the crystal's structure and ground state.", "At its size, the gap in r²SCAN is typically 20 to 40% too narrow, by our tests, and can be under half the real one."]}, "run_times": {"this_property": ["r²SCAN single point with electric field gradients (28 atoms, 56 k-points): 15 s on 16 vCPUs (AMD EPYC).", "r²SCAN single point (28 atoms, 56 k-points): 23 s on 16 vCPUs (AMD EPYC).", "Together these used 10 vCPU-minutes."]}}